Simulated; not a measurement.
{"formula": "Ag4MgF7", "space_group": "C2/m", "property": "plasma frequency and Fermi velocity", "method": {"name": "r²SCAN", "program": "The DFT code and BoltzTraP2 26.3.1", "known_error": "In our tests on 28 metals, its plasma frequencies missed the measured ones by 13% in the median and were mostly too high, most of all in the magnets Fe and FeSn, at 1.7 and 2.6 times the measured."}, "notes": ["BoltzTraP2 interpolated the bands from 1016 irreducible k-points. The sums over the Fermi surface are at 300 K, without spin–orbit coupling. The plasma frequency is Drude's, unscreened. All electrons are taken to have one mean free path λ, which isn't calculated. Correlations that make electrons heavier are left out.", "These are the figures of the magnetic order that is given, and can change much with that order.", "The remaining notes are on the crystal's structure and ground state.", "Without a U, r²SCAN can turn an insulating oxide or halide with moments into a metal.", "r²SCAN can give a metal moments that are too large, or that the real one lacks, and can choose the wrong order."], "caution": "Some of these results are doubtful; see the notes after them.", "values": {"plasma_frequency_eV": 1.33, "rms_fermi_velocity_1e5_m_per_s": 1.62, "resistivity_times_mean_free_path_1e-16_ohm_m2": 52.3, "lowest_plasma_frequency_eV": 0.19, "highest_plasma_frequency_eV": 1.94, "resistivity_times_mean_free_path_along_best_axis_1e-16_ohm_m2": 28.4, "resistivity_times_mean_free_path_along_worst_axis_1e-16_ohm_m2": null, "spin_polarisation_of_current_percent": -96}, "structure": {"cell": {"a": 15.988, "b": 3.761, "c": 5.452, "beta": 104.96}, "sites": [["Ag", "4i", 0.3119, 0, 0.8369], ["Ag", "4i", 0.4111, 0, 0.4024], ["Mg", "2a", 0, 0, 0], ["F", "2b", 0, 0.5, 0], ["F", "4i", 0.0692, 0, 0.3565], ["F", "4i", 0.1136, 0, -0.0967], ["F", "4i", 0.2627, 0, 0.2958]], "relaxed_in": "r²SCAN", "starting_structure": "a calculated one from the Alexandria database"}, "ground_state": {"method": "r²SCAN", "program": "dft", "energy_above_hull_meV_per_atom": 46, "magnetic_order": "ferromagnetic", "kind_of_order_is_decided_in_this_method": false}, "notes_on_the_results": {"notes": ["The plasma frequency is 1.94 eV along b, 1.22 at 18° from [101] and 0.19 at 23° from c, with a root mean square of 1.33.", "The resistivity times λ is 28.4 × 10⁻¹⁶ Ω m² along b, 46.8 at 18° from [101] and 1100 at 23° from c, with a harmonic mean of 52.3. A product of over 999 isn't given as a value, since it is only rough, and the k-mesh's noise can make it far too low.", "The mean plasma frequency is 0.19 eV for the majority spin and 1.31 eV for the minority spin, which add in squares. In these sums the two spins have 0.03 and 0.31 states per eV and atom, with root-mean-square velocities of 0.80 and 1.67 × 10⁵ m/s. With one relaxation time, the current's spin polarisation is 96%, in favour of the minority spin.", "A plasma frequency under 0.2 eV may be mostly the k-mesh's noise.", "The remaining notes are on the crystal's structure and ground state.", "The crystal's relaxation moved far from the starting structure.", "The magnetic order is undecided, since the lowest states are too close to rank with confidence.", "The ground state's Fermi level lies about 0.4 eV below a gap of about 1.2 eV, with 1 hole between them for every 12 atoms."]}, "run_times": {"this_property": ["r²SCAN single point with band energies, 7 runs (12 atoms, 800 k-points, spin-polarised): from 36 s (bands at 137 k-points) to 42 s (bands at 320 k-points) on 16 vCPUs (AMD EPYC), summing to 4.5 min.", "BoltzTraP2, band interpolation and Boltzmann transport, 3 runs (12 atoms, 8 bands): from 6 s (137 irreducible k-points) to 6 s (1,016 irreducible k-points) on 4 vCPUs, summing to 18 s.", "Together these used 72 vCPU-minutes."]}}